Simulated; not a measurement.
{"material": "amorphous SiO₂/largely crystalline HfO₂ with an oxide layer of 50% Gd and 50% Sm", "family": "dipole layers between amorphous silica and largely crystalline hafnia", "design": {"dopant": "Sm", "codopant": "Gd", "share": 50}, "added_cations_1e14_per_cm2": {"Gd": 3.63, "Sm": 3.63}, "method": "Learned potentials made this structure. NEP89 quenched the two films, and PET-MAD relaxed them, and then, with every mass set to 25 u, melted the middle of the stack at 5000 K, held it at 3200 K for 4.5 ps, cooled it to 1400 K in 9 ps and then to 100 K, and relaxed it. r²SCAN in VASP at 420 eV (PAW, Γ point, dipole correction) then relaxed it for up to 12 steps, towards 0.12 eV/Å. Atoms tagged 0 stayed where the potentials put them, and those tagged 2 moved as one body. A threshold shift is the vacuum step of a blank, which is the same stack with a layer of HfO₂, less this stack's. The learned potential is poor for open 4f shells, so it melted Y in place of Gd, and only the DFT relaxation tells the two apart. There Gd is trivalent, with its 4f electrons held in the core, so their levels are left out of the gap. The learned potential is poor for open 4f shells, so it melted Y in place of Sm, and only the DFT relaxation tells the two apart. There Sm is trivalent, with its 4f electrons held in the core, so their levels are left out of the gap. Our DFT code has no PAW file of Eu, Gd or Yb with 4f in the core, so VASP calculated these cells. The undoped ones are our DFT code's.", "check_against_measurements": "This method missed its check: for six elements, differences between mean shifts were 0.32 V off, where 0.25 was allowed and predicting no change gives 0.44. That supports a large change's direction, and not its size. The other quantities are unchecked. Measured with Gd alone, in other stacks: about −0.35 V from a cap of unknown dose, though +0.11 V without the gate's silicon overlayer (Caraveo-Frescas et al., Applied Physics Letters, 2012). No measured shift was compared for Sm.", "limits": "There is no silicon channel, gate metal or fixed charge, and the layer was put at the interface by hand. The potentials have no explicit long-range electrostatics. PET-MAD's energies favour large dipoles more than r²SCAN's do, so it probably exaggerates differences between layers. The slab's free faces can set its gap. The melt's height is fixed by an assumed volume for each oxide, which the added thickness mostly repeats.", "note": "This is one small glass. Its step scatters from glass to glass by 0.6 to 1.2 V, depending on the layer, so only the mean of many is a prediction. A state's shares are of its weight inside VASP's PAW spheres, and another division would give other shares.", "caution": "Some of these results are doubtful; see the notes after them.", "zero_of_the_shifts": "The blank only adds HfO₂ to HfO₂, which should shift nothing, yet its vacuum step lies 0.26 ± 0.05 V from that of the stack with no layer, for an unknown cause. So the zero of these shifts is unsure by about that much, and those from the blank were mostly more negative than the measured ones.", "threshold_shift_of_all_cells_V": {"mean": -0.564, "standard_error": 0.083, "cells": 127, "mean_from_the_stack_with_no_layer": -0.296}, "r2SCAN": {"vacuum_step_hafnia_less_silica_eV": 0.285, "slab_gap_eV": 3.612, "highest_filled_state_shares": {"O": 0.93, "Si": 0.0, "Hf": 0.07, "Sm": 0.0, "Gd": 0.0}, "lowest_empty_state_shares": {"O": 0.21, "Si": 0.02, "Hf": 0.67, "Sm": 0.05, "Gd": 0.05}, "threshold_shift_V": -1.835, "largest_force_left_eV_per_angstrom": 0.216, "dopants": {"Gd": {"effective_coordination_number": 5.27, "oxygen_bond_angstrom": 2.306, "share_of_its_oxygens_on_Si": 0.35, "share_of_its_oxygens_on_Hf": 0.61}, "Sm": {"effective_coordination_number": 5.18, "oxygen_bond_angstrom": 2.321, "share_of_its_oxygens_on_Si": 0.33, "share_of_its_oxygens_on_Hf": 0.67}}, "Si_O_Si_bridges": 43, "oxygens_on_one_Si": 10, "O_O_bonds": 0}, "structure_from_the_learned_potentials": {"cell_angstrom": [10.5, 10.5, 30.0], "elements": "O O Si O O O O O O O Si O O O Si Si O O Si Si O O Si Si O O Si O Si Si O Si Si Si Si Si O Si Si O Si O Si O O O O O Si O O O O O O Si O O O O O O O Si O O Si O O O O O Hf O O Hf O O O O O Hf Hf Hf O Hf O O O O Hf O O O Hf O O Hf Hf O O O O O O O Hf O O O Hf Hf Hf O O O O O O O O Hf O O O Hf Hf Hf O Hf O Hf O O Hf O O O O Hf Hf Hf O O O Sm Sm Gd O O Gd O O O O O Gd O Sm Sm Gd O O O", "tags": "01011101001011010000100101111100011100000000010100001111011111011111100021121221221111222221221111221121121221112112212122112112122221121122122111111111111111111111", "positions_angstrom": [[8.918, 8.432, 8.672], [3.37, 0.055, 12.623], [9.775, 1.052, 7.438], [8.074, 10.133, 10.476], [10.046, 8.092, 11.048], [5.674, 0.474, 11.319], [4.837, 8.443, 8.27], [0.212, 6.554, 13.18], [6.283, 1.078, 8.886], [0.777, 1.049, 6.851], [6.552, 7.837, 12.209], [5.702, 6.305, 5.842], [0.953, 0.213, 11.279], [4.508, 6.574, 10.181], [7.134, 6.383, 6.714], [1.69, 10.349, 12.687], [3.78, 4.45, 5.587], [2.109, 9.531, 5.726], [1.842, 8.138, 6.568], [5.511, 2.351, 8.24], [9.33, 8.956, 15.403], [2.535, 3.349, 7.541], [4.111, 5.93, 6.238], [7.851, 3.82, 10.652], [6.579, 3.515, 8.018], [1.486, 8.751, 12.757], [0.436, 1.381, 10.293], [4.057, 5.029, 12.184], [0.782, 7.492, 12.01], [8.668, 8.597, 10.261], [4.159, 5.885, 7.861], [8.142, 3.76, 7.74], [2.794, 3.078, 9.11], [9.794, 3.288, 12.555], [3.284, 5.69, 10.831], [0.096, 5.549, 16.929], [8.94, 2.442, 7.139], [2.239, 0.499, 6.424], [9.228, 8.556, 7.082], [8.087, 7.658, 6.312], [5.133, 6.892, 8.705], [8.111, 5.044, 6.715], [3.501, 2.99, 6.276], [4.367, 2.756, 9.309], [4.866, 2.257, 6.766], [10.231, 2.433, 11.258], [2.849, 6.98, 5.919], [6.405, 4.538, 10.879], [3.508, 9.333, 8.6], [3.264, 0.193, 7.706], [6.653, 6.576, 8.256], [2.259, 8.384, 8.137], [7.404, 7.705, 10.81], [2.032, 6.631, 11.306], [0.598, 3.744, 13.361], [4.444, 9.953, 11.525], [0.204, 7.961, 6.624], [2.634, 4.48, 9.975], [7.586, 2.22, 10.822], [6.32, 6.331, 12.787], [5.109, 8.575, 12.048], [8.967, 2.508, 13.735], [8.663, 4.085, 9.251], [6.948, 0.812, 10.365], [3.579, 9.719, 10.164], [8.794, 4.383, 11.871], [5.766, 4.844, 12.368], [1.784, 1.992, 9.656], [4.962, 9.193, 15.606], [9.102, 10.183, 6.829], [2.8, 1.732, 5.494], [9.939, 0.973, 9.058], [10.308, 8.067, 24.08], [3.231, 10.311, 18.794], [6.772, 5.613, 18.826], [6.808, 2.819, 24.082], [1.319, 5.291, 20.786], [1.561, 4.112, 24.454], [3.308, 1.344, 22.693], [3.223, 5.177, 18.571], [10.306, 9.318, 22.496], [3.308, 2.818, 24.08], [7.232, 2.607, 14.899], [1.607, 1.163, 19.111], [6.637, 4.034, 16.136], [4.854, 6.333, 19.162], [8.558, 1.673, 24.506], [3.308, 6.595, 22.694], [6.809, 6.594, 22.694], [8.556, 9.362, 24.454], [8.558, 5.482, 22.982], [8.555, 0.134, 20.805], [10.309, 6.596, 22.69], [1.557, 1.671, 24.504], [4.882, 1.2, 18.975], [0.817, 7.026, 17.222], [0.138, 5.051, 18.496], [10.161, 4.104, 20.348], [3.308, 8.068, 24.081], [5.057, 1.672, 24.506], [10.393, 10.221, 18.614], [1.371, 1.695, 17.13], [10.307, 1.345, 22.694], [1.011, 4.514, 16.084], [5.174, 5.259, 20.828], [5.058, 6.922, 24.506], [3.706, 7.876, 16.385], [6.807, 9.317, 22.498], [10.307, 4.069, 22.5], [5.217, 8.052, 20.194], [6.881, 9.321, 20.324], [7.031, 5.785, 16.825], [6.809, 8.067, 24.081], [8.602, 5.254, 20.956], [4.519, 1.682, 17.043], [5.054, 4.112, 24.455], [8.554, 4.114, 24.456], [9.144, 5.738, 16.264], [6.808, 1.345, 22.694], [4.974, 0.016, 20.79], [8.56, 6.921, 24.506], [5.058, 0.231, 22.981], [8.514, 8.206, 19.938], [1.588, 10.474, 20.838], [3.308, 4.068, 22.496], [3.294, 9.1, 20.326], [6.903, 4.226, 20.35], [1.556, 0.232, 22.979], [8.503, 3.441, 19.277], [5.058, 5.482, 22.982], [5.057, 9.362, 24.454], [8.556, 0.233, 22.981], [6.807, 4.067, 22.498], [2.442, 9.443, 16.065], [1.685, 6.349, 19.148], [1.556, 9.362, 24.452], [5.202, 6.646, 17.168], [6.121, 2.553, 19.632], [3.308, 9.316, 22.497], [10.308, 2.818, 24.082], [10.139, 9.225, 20.406], [1.557, 5.482, 22.982], [1.556, 6.922, 24.506], [0.131, 2.239, 19.854], [3.25, 7.698, 18.628], [0.462, 9.235, 16.701], [7.054, 9.53, 15.279], [8.926, 7.15, 14.337], [6.708, 10.474, 18.654], [1.33, 8.024, 20.238], [3.815, 0.667, 15.244], [7.497, 8.611, 13.266], [6.135, 1.006, 14.734], [3.16, 2.384, 19.233], [6.179, 3.742, 13.432], [8.646, 1.792, 16.325], [2.343, 4.875, 14.074], [1.261, 0.66, 14.004], [0.366, 2.313, 15.228], [3.033, 3.362, 17.201], [8.546, 1.442, 18.628], [2.882, 2.953, 15.02], [7.155, 7.29, 15.577], [3.111, 6.508, 15.177]]}, "structure_after_r2SCAN": {"cell_angstrom": [10.5, 10.5, 30.0], "elements": "O O Si O O O O O O O Si O O O Si Si O O Si Si O O Si Si O O Si O Si Si O Si Si Si Si Si O Si Si O Si O Si O O O O O Si O O O O O O Si O O O O O O O Si O O Si O O O O O Hf O O Hf O O O O O Hf Hf Hf O Hf O O O O Hf O O O Hf O O Hf Hf O O O O O O O Hf O O O Hf Hf Hf O O O O O O O O Hf O O O Hf Hf Hf O Hf O Hf O O Hf O O O O Hf Hf Hf O O O Sm Sm Gd O O Gd O O O O O Gd O Sm Sm Gd O O O", "tags": "01011101001011010000100101111100011100000000010100001111011111011111100021121221221111222221221111221121121221112112212122112112122221121122122111111111111111111111", "positions_angstrom": [[8.918, 8.432, 8.672], [3.33, 0.077, 12.559], [9.775, 1.052, 7.438], [8.08, 10.172, 10.456], [9.981, 8.072, 11.065], [5.662, 0.468, 11.305], [4.837, 8.443, 8.27], [0.241, 6.528, 13.18], [6.283, 1.078, 8.886], [0.777, 1.049, 6.851], [6.507, 7.882, 12.249], [5.702, 6.305, 5.842], [0.928, 0.18, 11.213], [4.469, 6.617, 10.161], [7.134, 6.383, 6.714], [1.665, 10.31, 12.612], [3.78, 4.45, 5.587], [2.109, 9.531, 5.726], [1.842, 8.138, 6.568], [5.511, 2.351, 8.24], [9.423, 9.078, 15.239], [2.535, 3.349, 7.541], [4.111, 5.93, 6.238], [7.786, 3.868, 10.619], [6.579, 3.515, 8.018], [1.512, 8.714, 12.657], [0.407, 1.392, 10.295], [4.02, 5.06, 12.11], [0.748, 7.461, 11.981], [8.631, 8.615, 10.264], [4.159, 5.885, 7.861], [8.142, 3.76, 7.74], [2.794, 3.078, 9.11], [9.684, 3.296, 12.508], [3.246, 5.717, 10.776], [-0.015, 5.478, 16.761], [8.94, 2.442, 7.139], [2.239, 0.499, 6.424], [9.228, 8.556, 7.082], [8.087, 7.658, 6.312], [5.133, 6.892, 8.705], [8.111, 5.044, 6.715], [3.501, 2.99, 6.276], [4.367, 2.756, 9.309], [4.866, 2.257, 6.766], [10.111, 2.377, 11.249], [2.849, 6.98, 5.919], [6.361, 4.634, 10.792], [3.508, 9.333, 8.6], [3.264, 0.193, 7.706], [6.653, 6.576, 8.256], [2.259, 8.384, 8.137], [7.34, 7.768, 10.82], [1.965, 6.614, 11.219], [0.523, 3.727, 13.245], [4.428, 9.958, 11.511], [0.204, 7.961, 6.624], [2.625, 4.5, 9.917], [7.502, 2.274, 10.807], [6.272, 6.355, 12.782], [5.049, 8.574, 12.048], [8.832, 2.559, 13.693], [8.663, 4.085, 9.251], [6.935, 0.833, 10.373], [3.568, 9.726, 10.149], [8.735, 4.427, 11.824], [5.71, 4.895, 12.293], [1.761, 2.033, 9.691], [4.991, 9.17, 15.489], [9.102, 10.183, 6.829], [2.8, 1.732, 5.494], [9.939, 0.973, 9.058], [10.095, 8.046, 23.901], [3.036, 10.292, 18.651], [6.616, 5.55, 18.705], [6.594, 2.799, 23.903], [1.114, 5.358, 20.619], [1.347, 4.092, 24.275], [3.094, 1.323, 22.514], [3.084, 5.186, 18.478], [10.093, 9.298, 22.317], [3.094, 2.797, 23.901], [7.061, 2.611, 14.79], [1.456, 1.194, 19.05], [6.458, 4.058, 15.991], [4.712, 6.311, 19.015], [8.345, 1.653, 24.328], [3.094, 6.574, 22.516], [6.596, 6.573, 22.515], [8.343, 9.342, 24.275], [8.345, 5.461, 22.802], [8.321, 0.1, 20.65], [10.095, 6.576, 22.512], [1.343, 1.651, 24.326], [4.736, 1.122, 18.839], [0.64, 6.979, 17.042], [0.033, 4.994, 18.327], [9.985, 4.151, 20.19], [3.095, 8.047, 23.902], [4.844, 1.651, 24.327], [10.189, 10.31, 18.56], [1.262, 1.614, 17.059], [10.094, 1.325, 22.515], [0.989, 4.504, 15.944], [5.008, 5.207, 20.648], [4.845, 6.901, 24.327], [3.727, 7.88, 16.221], [6.594, 9.297, 22.319], [10.094, 4.048, 22.321], [5.035, 8.015, 20.057], [6.693, 9.245, 20.182], [6.956, 5.762, 16.762], [6.596, 8.046, 23.902], [8.379, 5.232, 20.794], [4.473, 1.613, 16.918], [4.84, 4.092, 24.276], [8.341, 4.093, 24.277], [9.031, 5.512, 16.083], [6.595, 1.324, 22.515], [4.786, -0.029, 20.627], [8.347, 6.901, 24.328], [4.844, 0.211, 22.802], [8.331, 8.185, 19.782], [1.401, 10.445, 20.693], [3.094, 4.047, 22.317], [3.111, 9.077, 20.163], [6.732, 4.162, 20.2], [1.343, 0.212, 22.8], [8.368, 3.474, 19.092], [4.844, 5.462, 22.803], [4.844, 9.341, 24.276], [8.343, 0.212, 22.802], [6.594, 4.046, 22.319], [2.482, 9.416, 15.886], [1.529, 6.347, 18.958], [1.342, 9.342, 24.273], [5.108, 6.567, 17.023], [6.101, 2.397, 19.469], [3.095, 9.296, 22.318], [10.095, 2.797, 23.903], [9.947, 9.212, 20.255], [1.344, 5.462, 22.803], [1.343, 6.901, 24.327], [0.044, 2.314, 19.79], [3.12, 7.683, 18.454], [0.502, 9.32, 16.66], [7.133, 9.772, 15.523], [8.884, 7.235, 14.328], [6.494, 10.325, 18.462], [1.129, 8.053, 19.962], [3.774, 0.636, 15.052], [7.429, 8.644, 13.314], [5.979, 1.04, 14.507], [3.083, 2.333, 19.138], [6.098, 3.738, 13.293], [8.226, 1.518, 16.209], [2.271, 4.903, 13.932], [1.21, 0.592, 13.922], [0.318, 2.277, 15.114], [3.009, 3.362, 17.071], [8.297, 1.403, 18.591], [2.773, 2.899, 14.847], [7.304, 7.454, 15.839], [3.107, 6.533, 15.009]]}, "notes_on_the_results": {"known_limit": "Where our DFT code holds a lanthanide's 4f shell in the core, it uses pslibrary's PAW files with an added f projector. That projector was set by agreement with VASP, so a repeat in VASP isn't wholly independent. "}, "run_times": ["melt and quench of 2 cells with the learned potential PET-MAD, 64 runs (164 atoms): 3,923 to 6,856 s each on 4 vCPUs (AMD EPYC).", "r²SCAN relaxation in VASP, 127 runs (164 atoms): 1,276 to 7,498 s each on 16 vCPUs (AMD EPYC, Intel Xeon).", "HSE06 single point in VASP, 4 runs (164 atoms): 1,474 to 2,266 s each on 16 vCPUs (AMD EPYC)."]}